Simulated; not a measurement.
{"formula": "In2AsP", "space_group": "R3m", "property": "point defect", "of": {"defect": "As on In's site", "site": ["In", "3a", 0, 0, 0]}, "method": {"name": "r²SCAN+rVV10 supercell at one k-point, searched from several starting structures in PBEsol, corrected for its size, and set against HSE06's band edges", "program": "VASP 6.6.1, with our DFT code for the band edges and the permittivity, and pydefect 0.10.1 for the correction", "known_error": "This sort of defect wasn't checked systematically, but donors' levels deeper than 0.1 eV were 0.4 eV from measured ones on average, and anion vacancies' 0.6 eV; formation energies were 0.5 eV off for Schottky and Frenkel pairs, nearly all in halides, and a like calculation of neutral oxygen vacancies was 0.8 eV off."}, "notes": ["Only the nearest neighbours are listed, so longer bonds may be left out."], "caution": "Some of these results are doubtful; see the notes after them.", "values": {"host_band_gap_eV": 0.83, "stable_charges": [2, 1, 0], "further_charges_may_be_stable": true, "transition_levels": [{"charges": "+2/+1", "above_valence_band_eV": 0.45, "below_conduction_band_eV": 0.38}, {"charges": "+1/0", "above_valence_band_eV": 0.77, "below_conduction_band_eV": 0.06}], "formation_energy_with_fermi_level_at_valence_band_top_eV": {"+2": 0.36, "+1": 0.81, "0": 1.58}, "formation_energy_with_fermi_level_in_mid_gap_eV": 1.19, "growth_for_these_energies": {"favours_the_defect": "most", "chemical_potentials_from_elements_at_0_K_eV": {"As": -0.01, "In": -0.7}, "in_equilibrium_with": ["the phases into which the crystal would decompose, in its place", "elemental P", "solid InAs from the Materials Project"]}, "opposite_growth": {"chemical_potentials_from_elements_at_0_K_eV": {"As": -0.72, "In": 0.0}, "in_equilibrium_with": ["the phases into which the crystal would decompose, in its place", "elemental In", "solid InP from the Materials Project"], "adds_to_formation_energy_eV": 1.41}, "unpaired_electrons": {"+2": 0, "+1": 1, "0": 0}, "capture_of_a_carrier": {"charge_before": 1, "captures": "hole", "zero_phonon_line_eV": 0.45, "relaxation_energy_eV": 0.19, "mean_phonon_energy_meV": 24, "huang_rhys_factor": 7.6, "classical_barrier_to_nonradiative_capture_eV": 0.09, "emission_peak_if_radiative_eV": 0.26, "emission_width_at_300_K_eV": 0.24}}, "structure": {"cell": {"a": 4.23, "c": 20.728}, "sites": [["In", "3a", 0, 0, 0], ["In", "3a", 0, 0, 0.4955], ["As", "3a", 0, 0, 0.6224], ["P", "3a", 0, 0, 0.1231]], "relaxed_in": "r²SCAN+rVV10", "starting_structure": "a calculated one from the Alexandria database"}, "ground_state": {"method": "r²SCAN+rVV10", "program": "our DFT code", "energy_above_hull_meV_per_atom": 6, "magnetic_order": "none"}, "notes_on_the_results": {"notes": ["Charges from +2 to 0 were calculated, in a supercell of 48 atoms whose images lie 11.2 Å apart. There, at one mean-value k-point, away from Γ, VASP relaxed ten defect structures with PBEsol, and then, with r²SCAN+rVV10, the best at each charge that the defect held. A relaxation stops, often at its first step in the second functional, once it is predicted to gain under 4 meV more in the first or 8 meV in the second, and that gain is counted. One that runs out of steps may have up to 50 meV left. The size correction (after Kumagai and Oba) uses a static permittivity of 13.9 to 14.0 by axis. Across a direct gap of only 0.54 eV that permittivity may be too large, and so the correction too small. Of two sites it is on the one that is lowest at a charge of +2, by 0.49 eV in PBEsol. Its other charges were started only there, and on another site its levels may differ.", "Aligned by the mean electrostatic potential, HSE06's valence-band top lies 0.18 eV below r²SCAN+rVV10's, and its conduction-band bottom 0.14 eV above r²SCAN+rVV10's, whose gap is 0.51 eV with the supercell's settings. Unless it is said below, a deep level stays put while those edges move, so its depth changes by that edge's shift.", "At a charge of +2, it has 1 P at 2.36 Å and 3 As at 2.48 Å, where In had 1 P at 2.55 Å and 3 As at 2.61 Å. At a charge of +1, with one unpaired electron and 77% of the atoms' spin on one P and four As, it has 1 P at 2.46 Å and 3 As at 2.53 Å, where In had 1 P at 2.55 Å and 3 As at 2.61 Å. At a charge of 0, it has 3 As at 2.57 to 2.61 Å and 1 P at 2.59 Å, where In had 1 P at 2.55 Å and 3 As at 2.61 Å.", "These energies put the crystal 6 meV per atom above its competing phases of other formulas, which is within the functional's error, so it is taken as level with them, which narrows the chemical potentials' range or fixes them.", "At a charge of +1 the defect can capture a hole from the valence-band top, which frees 0.45 eV. The atoms then move, by 2.8 amu^½ Å in mass-weighted distance, and give 0.19 eV to phonons, so the emission peaks at 0.26 eV. Of that relaxation, 0.03 eV is the correction for the cell's size, mostly for the ions' polarisation beyond it. The motion and its forces are only those within the cell. By the forces that set off that motion, the phonons' mean energy is 24 meV, and so the Huang–Rhys factor is 7.6. That makes the band 0.16 eV wide at half its height in the cold, and 0.24 eV at 300 K. The two states' parabolas cross 0.09 eV up, which is the classical barrier to capture without light. Any error in HSE06's gap passes into these energies. Stiff modes rule the phonons' mean energy, so the Huang–Rhys factor is a lower bound. In our tests in GaN, this method's emission peaks were 0.15 to 0.9 eV too low.", "No run was made at a negative charge, since the search stops where PBEsol shows no level of the defect's own for more electrons, so such a state isn't ruled out.", "These further numbers aren't settled. At a charge of +1 the search for a trapped electron found one that is bound by 0.39 eV, but only 17% of it lies on its leading atom. The distortion that traps the electron costs 0.21 eV, so that its light would peak at 0.23 eV.", "Another form of this crystal is 4 meV per atom lower, so this one may be unstable to a distortion that this supercell can't hold.", "The remaining notes are on the crystal's structure and ground state.", "At its size, the gap in r²SCAN+rVV10 is typically 20 to 40% too narrow, by our tests, and can be under half the real one."]}, "run_times": {"this_property": ["Our DFT code, r²SCAN single point, 2 runs (4 atoms): 6 s (108 k-points) and 7 s (392 k-points) on 4 vCPUs (AMD EPYC).", "Our DFT code, r²SCAN single point with band energies, 5 runs (4 atoms): from 6 s (242 k-points, bands at 19 k-points) to 13 s (242 k-points, bands at 150 k-points) on 4 vCPUs (AMD EPYC), summing to 38 s.", "Our DFT code, HSE06 single point with band energies (4 atoms, 196 k-points, bands at 2 k-points): 26 s on 16 vCPUs (AMD EPYC).", "Our DFT code, r²SCAN DFPT Γ-point phonons, permittivity and Born charges with their ground state (4 atoms, 392 k-points, further k-points of its own for the field's response): 47 s on 16 vCPUs (AMD EPYC).", "pydefect, finite-size charge corrections, 12 runs: 2 to 4 s each on 4 vCPUs (AMD EPYC), summing to 28 s.", "Its runs, timed or not, include those on the perfect crystal, and any on an element, but not those behind its hull of competing phases."]}}